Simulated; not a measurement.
{"formula": "Zr4Ir", "space_group": "I4/m", "property": "Bader charges", "method": {"name": "r²SCAN, with Bader's analysis of the density", "program": "our DFT code", "known_error": "In our tests on over 100 crystals, our DFT code's and VASP's mean charges of an element differed by 0.01 e in the median, and by about 0.3 e at most, in perchlorates, where our DFT code's match a calculation with all the electrons."}, "notes": ["A Bader charge is not an oxidation state: in a salt it's usually smaller, and in an alloy it also counts how the atoms share the space.", "Our own script averages the atoms' charges, and gives any maximum of the density on a bond between two like atoms of a non-metal or metalloid to those atoms.", "Electrons between the atoms, as in an electride, count as an atom's unless the density has a maximum there.", "The values leave out spin–orbit coupling."], "values": {"mean_charges_e": {"Zr": 0.58, "Ir": -2.31}, "mean_basin_volumes_Å3": {"Zr": 19.2, "Ir": 27.2}}, "structure": {"cell": {"a": 7.829, "c": 3.398}, "sites": [["Zr", "8h", 0.2216, 0.4139, 0], ["Ir", "2a", 0, 0, 0]], "relaxed_in": "r²SCAN", "starting_structure": "a calculated one from the Alexandria database"}, "ground_state": {"method": "r²SCAN", "program": "our DFT code", "energy_above_hull_meV_per_atom": 59, "magnetic_order": "none"}, "run_times": {"this_property": ["Our DFT code, r²SCAN single point with Bader charges (5 atoms, 1,029 k-points): 24 s on 4 vCPUs (AMD EPYC)."]}}